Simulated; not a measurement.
{"formula": "GdAu2", "space_group": "I4/mmm", "property": "orbital make-up of the electronic states", "method": {"name": "r²SCAN, with Löwdin's projections of the states", "program": "our DFT code", "known_error": "In our tests on 61 crystals, our DFT code and VASP agreed within 0.05 eV on a centre and 1 point on a share nine times in ten, but another choice of orbitals often changes a share by 10 to 60% of itself, and typically moves a centre by 0.1 eV, or by 0.3 for an early metal's d and 0.7 for a metal's p."}, "notes": ["Our DFT code projects the states on free atoms' orbitals, made orthogonal by Löwdin's method, and our own script averages over energy, so counts and shares are approximate.", "A shell's centre is the mean energy of the middle 80% of its filled states, over all its element's atoms, and its marks are the means around their 10% and 90% points. Its count includes its share of the bonds, so a formally empty shell has one too.", "r²SCAN puts Gd's filled 4f states about 3 eV too high, and its empty ones too low.", "Energies are from the Fermi level, and states are counted down to −12 eV, or −17 for Gd 5d. A shell may have gaps between its marks, so its centre is a mean and needn't be a level. Weight in a distant band can pull a mark far out, and the centre too.", "Densities of states are of both spins, and are converged to about 5%, except beside narrow peaks and in dips. Those at the Fermi level are averaged over about 0.1 eV, so beside a steep edge they take in its tail.", "The rest of the states lies in shells that aren't named, such as most elements' outer s, or in no orbital, as between the atoms. Most metals' empty p shells aren't projected on, so their neighbours' counts and shares take in part of that weight.", "The d shell of Gd is wide enough to take in part of the neighbours' states, so its weight in the filled states and at the Fermi level can be too high.", "These states are calculated without spin–orbit coupling, which would split Au 5d and Gd 4f.", "The remaining notes are on the crystal's structure and ground state.", "r²SCAN can choose the wrong magnetic order in a metal."], "caution": "The crystal's structure or ground state is in some doubt; see the notes after the results.", "values": {"filled_shells": {"Gd 5d": {"electrons_per_atom": 2.3, "centre_eV": -3.1, "lower_mark_eV": -6.1, "upper_mark_eV": -0.4}, "Gd 4f": {"electrons_per_atom": 7.0, "centre_eV": -5.6, "lower_mark_eV": -5.8, "upper_mark_eV": -5.3}, "Au 5d": {"electrons_per_atom": 9.6, "centre_eV": -4.82, "lower_mark_eV": -6.0, "upper_mark_eV": -3.6}}, "states_at_the_fermi_level_per_eV_per_atom": 0.4, "mean_states_per_eV_per_atom_in_ranges_from_the_fermi_level": {"−1.5 to 0 eV": 0.31, "−0.3 to 0 eV": 0.37, "0 to 0.3 eV": 0.38, "0 to 1.5 eV": 0.91}, "shares_at_the_fermi_level_percent": {"Gd 5d": 51, "Au 5d": 6, "Gd 4f": 3, "the rest": 39}, "states_at_the_fermi_level_per_eV_per_atom_of_its_element": {"Gd 5d": 0.61, "Gd 4f": 0.041, "Au 5d": 0.037}}, "structure": {"cell": {"a": 3.763, "c": 9.075}, "sites": [["Gd", "2a", 0, 0, 0], ["Au", "4e", 0, 0, 0.3343]], "relaxed_in": "r²SCAN", "starting_structure": "a calculated one from the Materials Project"}, "ground_state": {"method": "r²SCAN", "program": "our DFT code", "energy_above_hull_meV_per_atom": 0, "magnetic_order": "antiferromagnetic"}, "notes_on_the_results": {"notes": ["Within 1.5 eV of the Fermi level the density of states, per eV and atom and averaged over about 0.1 eV, is highest (6.97) at the upper end of that range. Within 1.5 eV of the Fermi level it is lowest (0.20) at −1.10 eV.", "The remaining notes are on the crystal's structure and ground state.", "Learned potentials relaxed some other structures of this formula and put them higher, and DFT didn't calculate them, so one may still be lower."]}, "run_times": {"this_property": ["Our DFT code, r²SCAN single point with density of states (6 atoms, 448 k-points, 2,548-point k-mesh for the density of states, spin-polarised): 25 s on 16 vCPUs (AMD EPYC)."]}}